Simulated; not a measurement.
{"formula": "Rh4Sn3Si", "space_group": "Pm", "property": "optical response and colour of a metal", "method": {"name": "r²SCAN", "program": "dft", "known_error": "In our tests on 21 metals, its reflectance near 633 nm missed the measured one by 4 percentage points in the median, but by 19 to 28 in copper, TiN and AuAl₂, and in an earlier test by 38 in VN."}, "notes": ["The spectrum is that of independent particles, without local fields or spin–orbit coupling. The free electrons' damping isn't calculated, but taken as 0.1 eV. The transitions between bands are smeared by 0.1 eV, and their lifetimes, which would smooth peaks and dips, are left out.", "A reflectance is a flat surface's at normal incidence, and the colour is that of its mirror reflection in daylight. They and ε are means over polarisations. The film is free-standing and has that mean ε, and the sunlight is AM1.5G. The sphere is far smaller than the wavelength, and a value for a range is a mean over photon energy.", "The lowest plasmon is taken as the first energy at which ε₁ rises through zero with an ε₂ under 2, or under 5 if that zero is sharp. The strongest peak of energy loss can lie far higher. Over 8 eV ε₁ often grazes zero, so the plasmon can be many eV wide, and another zero could have counted. Its energy hasn't been tested against measurement."], "values": {"unscreened_plasma_energy_of_free_electrons_eV": 4.81, "least_unscreened_plasma_energy_over_polarisations_eV": 2.72, "polarisation_of_plasmon_and_onset": "in the direction in which the crystal conducts best", "lowest_plasmon_eV": 17.0, "interband_onset_eV": null, "reflectance_percent": {"450 nm": 48, "550 nm": 53, "633 nm": 54, "650 nm": 55}, "permittivity_at_633_nm": {"ε1": 0.84, "ε2": 17}, "interband_ε2": {"0.5 eV": 27, "0.75 eV": 14, "1 eV": 15, "1.25 eV": 24, "1.5 eV": 21, "2 eV": 17, "3 eV": 11, "5 eV": 10}, "colour_CIELAB": {"L*": 78, "a*": -1, "b*": 5, "C*": 5}, "sunlight_absorbed_by_an_opaque_piece_percent": 45, "daylight_through_a_10_nm_film_percent": 29, "width_of_hyperbolic_range_eV": 0.0, "absorption_of_a_small_sphere_in_water_um2_per_um3": {"400 to 700 nm": 17, "700 to 1350 nm": 4.8}, "mean_interband_ε2_from_800_to_2500_nm": 19}, "structure": {"cell": {"a": 5.804, "b": 3.718, "c": 6.532, "beta": 90.37}, "sites": [["Rh", "1a", 0, 0, 0], ["Rh", "1a", 0.4681, 0, 0.9427], ["Rh", "1b", 0.0044, 0.5, 0.4767], ["Rh", "1b", 0.4778, 0.5, 0.5547], ["Sn", "1a", 0.284, 0, 0.32], ["Sn", "1a", 0.7768, 0, 0.6552], ["Sn", "1b", 0.7035, 0.5, 0.1631], ["Si", "1b", 0.2018, 0.5, 0.8294]], "relaxed_in": "r²SCAN", "starting_structure": "a calculated one from the Open Quantum Materials Database"}, "ground_state": {"method": "r²SCAN", "program": "dft", "energy_above_hull_meV_per_atom": 77, "magnetic_order": "none"}, "notes_on_the_results": {"notes": ["The free electrons' plasma energy is 4.81 eV (6.0 along b, 5.1 along c and 2.7 along a). The plasmon is given for light polarised in the direction in which the crystal conducts best. That polarisation's ε₁ first rises through zero at 3.07 eV, but with an ε₂ of 8.3 that is too damped to count as a plasmon. The lowest zero that is sharp, or has little loss, is the plasmon at 17.00 eV.", "Up to 8 eV, the mean ε₂ of the transitions between bands has a local peak of 25 at 1.3 eV. For light polarised in the direction in which the crystal conducts best, the ε₂ of the transitions between bands is already over 1 at 0.3 eV, the lowest energy that is looked at, so no onset is given. A clear window, in which it stays under 1 just above the plasmon, is looked for only where the plasmon lies under 5 eV.", "At 633 nm, by axis, ε is −7.0 + 15i along b, −4.1 + 22i nearly perpendicular to the ab plane and 14 + 13i at 3° from a. Depending on the polarisation, the reflectance runs from 43 to 60%, a contrast of 18 points by the unrounded values.", "The absorption of a small sphere of it in water has no strong, clear peak between 0.5 and 5 eV, but rises to 46 μm² per μm³ by 5 eV. The sphere's plasmon needs ε₁ near −3.5 and a small ε₂.", "From 0.84 eV to 3.33 eV, ε₁ is negative for one polarisation and positive for another, and that is the widest of several such stretches. But to count as hyperbolic it has to be larger in size than ε₂ in both, and no such range is 0.05 eV wide. Within that stretch it comes nearest at 0.94 eV, where ε is −16 + 25i along b and 4.4 + 6.7i along a."]}, "run_times": {"this_property": ["r²SCAN single point with independent-particle optics (8 atoms, 420 k-points, 210-point k-mesh for the optics, 121 bands, k·p interpolation between the k-points): 2.0 min on 4 vCPUs (Intel Xeon)."]}}